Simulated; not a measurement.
{"formula": "CsAgPu2S4", "space_group": "Cmcm", "property": "magnetic ground state among collinear orders", "method": {"name": "r²SCAN+rVV10", "program": "dft", "known_error": "On compounds of Ce, Yb and the actinides in our tests, it told rightly whether a magnet has a net moment or is an antiferromagnet in 29 of 41, and gave moments to 30 of 43 that have no magnetic order."}, "notes": ["The moments are spins alone, and a site's is that within a sphere whose radius is about 0.4 of its atom's shortest bond.", "A label such as S1 counts that element's sites, in the structure's order.", "The values with spin–orbit coupling rest on a further run, with no atom moved and the spins started along c. All the others leave it out. A small change in an actinide's spin doesn't show that the coupling matters little.", "A partly filled 5f shell has several states in r²SCAN, and a calculation can end in one that is up to 0.1 eV per atom above the lowest, with another gap and another ranking of the magnetic orders.", "The moments on plutonium are the spins alone, without the orbital moment, which opposes the spin and is usually as large or larger. The real moments on plutonium, and their order, may be quite different, or they may vanish. With five 5f electrons plutonium's real moment is about 1 μB at most, and with six it is zero, so a larger spin here doesn't mean a larger real moment.", "r²SCAN puts the filled 5f levels of plutonium too high and the empty ones too low, so the real gap may be much wider than r²SCAN's.", "The ground state's two gaps alone don't show whether spin–orbit coupling has inverted the bands."], "caution": "Some of these results are doubtful; see the notes after them.", "structure": {"cell": {"a": 4.152, "b": 14.231, "c": 14.22}, "sites": [["Cs", "4c", 0, 0.1137, 0.25], ["Ag", "4c", 0, 0.8348, 0.25], ["Pu", "8f", 0, 0.37, 0.0609], ["S", "4a", 0, 0, 0], ["S", "4c", 0, 0.4323, 0.25], ["S", "8f", 0, 0.2554, 0.599]], "relaxed_in": "r²SCAN+rVV10", "starting_structure": "a calculated one from the Alexandria database"}, "values": {"magnetic_order": "ferromagnetic", "kind_of_order_is_decided_in_this_method": false, "net_moment_μB_per_formula_unit": 10.0, "magnetisation_T": 0.55, "site_moments_μB": {"Pu": 4.75, "S1": -0.07, "S2": -0.05, "S3": -0.06}, "with_spin_orbit": {"sizes_of_spin_moments_μB": {"Pu": 4.58}, "net_spin_moment_μB_per_formula_unit": 9.72}, "without_it_on_the_same_k_points": {"sizes_of_spin_moments_μB": {"Pu": 4.75}, "net_spin_moment_μB_per_formula_unit": 10.0}, "list_of_orders": [{"order": "parallel spins", "energy_meV_per_magnetic_atom": 0}, {"order": "spins opposed in none of the Pu–Pu pairs at 4.08 Å, all at 4.36 Å, none at 5.38 Å and none at 5.82 Å", "energy_meV_per_magnetic_atom": 0.9}, {"order": "spins opposed in none of the Pu–Pu pairs at 4.08 Å, all at 4.36 Å, all at 5.38 Å and none at 5.82 Å", "energy_meV_per_magnetic_atom": 4.4}, {"order": "spins opposed in all of the Pu–Pu pairs at 4.08 Å, all at 4.36 Å, none at 5.38 Å and all at 5.82 Å", "energy_meV_per_magnetic_atom": 4.5}, {"order": "spins opposed in all of the Pu–Pu pairs at 4.08 Å, all at 4.36 Å, all at 5.38 Å and all at 5.82 Å", "energy_meV_per_magnetic_atom": 7.8}]}, "ground_state": {"method": "r²SCAN+rVV10", "program": "dft", "energy_above_hull_meV_per_atom": 21}, "notes_on_the_results": {"notes": ["By their coarse meshes of k-points, the list's energies can be several meV off.", "The magnetic order is undecided, since the lowest states are too close to rank with confidence. One of them has opposed spins and no net moment, and the values are for another. The pairs that S bridges at over 140° are Pu–S–Pu at 5.38 Å (144°) and 5.82 Å (180°).", "This is the lowest state found from 14 collinear starts. The list's distances and energies, per Pu, are from rougher runs with fewer k-points, on the structure relaxed from parallel spins. With the full k-points, and relaxed only where that promised a gain, the best other state lies 0.9 meV per Pu higher. The gap depends on the order: in r²SCAN+rVV10 and on the same k-points, another state, with opposed spins and no net moment, has a gap that is 0.41 eV wider. The list leaves out further states, from +4.7 up."]}}